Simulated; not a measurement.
{"formula": "Lu2S2BrCl", "space_group": "Pmm2", "property": "refractive index and optical absorption", "method": {"name": "r²SCAN+rVV10 by independent particles, moved to HSE06's gap, without excitons, local fields, phonons or spin–orbit coupling", "program": "dft", "known_error": "In our tests on 54 crystals with direct gaps over 1.2 eV, it missed the refractive index measured below the gap by 3% on average, while Abbe numbers were about a quarter too high, and absorption near the edge was often only half the measured."}, "notes": ["Local fields would lower the index and the absorption most for light polarised perpendicular to its layers. In our tests on four layered semiconductors, that index less the one within the layers was 0.2 to 0.6 too high, so a large birefringence may be half the real one, and a small one many times too small or of the wrong sign.", "The onsets share the error of HSE06's gap. In our tests on 150 semiconductors to which it gave 1 to 4 eV, HSE06 missed the measured gap by 0.3 eV on average, and was up to about 1 eV too narrow in ionic ones.", "The remaining notes are on the crystal's structure and ground state.", "The gap in r²SCAN+rVV10 is typically 20 to 30% too narrow, by our tests."], "caution": "Some of these results are doubtful; see the notes after them.", "values": {"refractive_index_at_long_wavelengths": 2.13, "electronic_permittivity": 4.53, "refractive_index_at_589_nm": 2.2, "refractive_index_at_589_nm_by_polarisation": {"along a": 2.21, "along b": 2.29, "along c": 2.11}, "birefringence_at_long_wavelengths": 0.138, "birefringence_at_589_nm": 0.175, "abbe_number": 20, "onset_of_direct_absorption_at_1_per_μm_eV": 4.54, "onset_above_band_gap_eV": 0.71, "onset_of_direct_absorption_at_10_per_μm_eV": 4.61, "direct_absorption_at_589_nm_per_μm": 0, "efficiency_of_an_ideal_solar_cell_0.5_μm_thick_by_direct_absorption_percent": 0.0}, "structure": {"cell": {"a": 3.894, "b": 5.257, "c": 7.699}, "sites": [["Lu", "1a", 0, 0, 0], ["Lu", "1d", 0.5, 0.5, 0.2841], ["S", "1b", 0, 0.5, 0.0463], ["S", "1c", 0.5, 0, 0.2403], ["Br", "1b", 0, 0.5, 0.5349], ["Cl", "1c", 0.5, 0, 0.7761]], "relaxed_in": "r²SCAN+rVV10", "starting_structure": "a calculated one, made by putting other elements into a structure from the Materials Project or the Crystallography Open Database and relaxing it with the learned potential PET-OMat"}, "ground_state": {"method": "r²SCAN+rVV10", "program": "dft", "energy_above_hull_meV_per_atom": 1, "magnetic_order": "none"}, "notes_on_the_results": {"notes": ["Every transition is moved up by 0.69 eV, which makes the least direct gap 3.83 eV, as in HSE06. That is also its band gap.", "The transition across r²SCAN+rVV10's least direct gap, at Γ, is forbidden or nearly so: its Kane energy 2|p|²/m is under 0.01 eV. The first transition at that point whose mean Kane energy is 1 eV or more lies 0.79 eV higher.", "Direct absorption that is under 1 per μm, but can still matter in a thick piece, begins at the least direct gap of 3.83 eV.", "The polarisations' onsets lie close together: their spread, from where one reaches 1 per μm to where all do, is 0.03 eV.", "Up to 11 eV, the mean ε₂, smoothed by 0.1 eV, has peaks of 6.5 at 5.3 eV, 5.5 at 7.0 eV and 6.6 at 9.4 eV.", "Spin–orbit coupling, which is left out, narrows the band gap by 0.07 eV, and may move the onsets by as much.", "The remaining notes are on the crystal's structure and ground state.", "The crystal's relaxation moved far from the starting structure."]}, "run_times": {"this_property": ["HSE06 single point (6 atoms, 32 k-points): 7 s on 16 vCPUs (AMD EPYC).", "r²SCAN+rVV10 single point with independent-particle optics (6 atoms, 108 k-points, 78 bands, k·p interpolation between the k-points): 78 s on 4 vCPUs (AMD EPYC).", "r²SCAN+rVV10 single point with independent-particle optics (6 atoms, 108 k-points, 1 k-point for the optics, 23 empty bands): 29 s on 4 vCPUs (AMD EPYC).", "Together these used 9.0 vCPU-minutes."]}}